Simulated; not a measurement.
{"formula": "LaZrGa3", "space_group": "Cmcm", "property": "plasma frequency and Fermi velocity", "method": {"name": "r²SCAN", "program": "The DFT code and BoltzTraP2 26.3.1", "known_error": "In our tests on 28 metals, its plasma frequencies missed the measured ones by 13% in the median and were mostly too high, most of all in the magnets Fe and FeSn, at 1.7 and 2.6 times the measured."}, "notes": ["BoltzTraP2 interpolated the bands from 179 irreducible k-points. The sums over the Fermi surface are at 300 K, without spin–orbit coupling. The plasma frequency is Drude's, unscreened. All electrons are taken to have one mean free path λ, which isn't calculated. Correlations that make electrons heavier are left out."], "structure": {"cell": {"a": 4.217, "b": 25.294, "c": 4.108}, "sites": [["La", "4c", 0, 0.0771, 0.25], ["Zr", "4c", 0, 0.7943, 0.25], ["Ga", "4c", 0, 0.3738, 0.25], ["Ga", "4c", 0, 0.4747, 0.25], ["Ga", "4c", 0, 0.6846, 0.25]], "relaxed_in": "r²SCAN", "starting_structure": "a calculated one from the Alexandria database"}, "values": {"plasma_frequency_eV": 2.83, "rms_fermi_velocity_1e5_m_per_s": 3.83, "resistivity_times_mean_free_path_1e-16_ohm_m2": 24.3, "lowest_plasma_frequency_eV": 1.48, "highest_plasma_frequency_eV": 3.82, "resistivity_times_mean_free_path_along_best_axis_1e-16_ohm_m2": 13.3, "resistivity_times_mean_free_path_along_worst_axis_1e-16_ohm_m2": 85.1}, "ground_state": {"method": "r²SCAN", "program": "dft", "energy_above_hull_meV_per_atom": 89, "magnetic_order": "none"}, "notes_on_the_results": {"notes": ["The plasma frequency is 3.82 eV along c, 2.70 along a and 1.48 along b, with a root mean square of 2.83. On their own k-mesh, these sums have 0.46 states per eV and atom at the Fermi level.", "The resistivity times λ is 13.3 × 10⁻¹⁶ Ω m² along c, 27.2 along a and 85.1 along b, with a harmonic mean of 24.3."]}, "run_times": {"this_property": ["r²SCAN single point with band energies, 3 runs (10 atoms, 196 k-points): from 10 s (bands at 80 k-points) to 23 s (bands at 320 k-points) on 16 vCPUs (AMD EPYC), summing to 51 s.", "BoltzTraP2, band interpolation and Boltzmann transport, 2 runs (10 atoms, 6 bands): 3 s (80 irreducible k-points) and 3 s (179 irreducible k-points) on 4 vCPUs (AMD EPYC).", "Together these used 14 vCPU-minutes."]}}